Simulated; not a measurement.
{"formula": "La4Ni5Cu2", "space_group": "P2/m", "property": "Bader charges", "method": {"name": "r²SCAN, with Bader's analysis of the density", "program": "our DFT code", "known_error": "In our tests on over 100 crystals, our DFT code's and VASP's mean charges of an element differed by 0.01 e in the median, and by about 0.3 e at most, in perchlorates, where our DFT code's match a calculation with all the electrons."}, "notes": ["Sites are numbered by element in the order of the structure's list, and are given only where an element's atoms differ by 0.05 e or more.", "A Bader charge is not an oxidation state: in a salt it's usually smaller, and in an alloy it also counts how the atoms share the space.", "Our own script averages the atoms' charges, and gives any maximum of the density on a bond between two like atoms of a non-metal or metalloid to those atoms.", "Electrons between the atoms, as in an electride, count as an atom's unless the density has a maximum there."], "structure": {"cell": {"a": 6.806, "b": 4.003, "c": 7.967, "beta": 90.17}, "sites": [["La", "2m", 0.2237, 0, 0.608], ["La", "2m", 0.2642, 0, 0.1032], ["Ni", "1b", 0, 0.5, 0], ["Ni", "2n", 0.0543, 0.5, 0.3033], ["Ni", "2n", 0.297, 0.5, 0.834], ["Cu", "2n", 0.4183, 0.5, 0.3555]], "relaxed_in": "r²SCAN", "starting_structure": "a calculated one from the Alexandria database"}, "values": {"mean_charges_e": {"La": 1.27, "Ni": -0.76, "Cu": -0.65}, "charges_of_unlike_sites_e": {"Ni1": -0.63, "Ni2": -0.78, "Ni3": -0.8}, "mean_basin_volumes_Å3": {"La": 22.2, "Ni": 18.1, "Cu": 18.9}}, "ground_state": {"method": "r²SCAN", "program": "our DFT code", "energy_above_hull_meV_per_atom": 39, "magnetic_order": "none"}, "run_times": {"this_property": ["Our DFT code, r²SCAN single point with Bader charges (11 atoms, 400 k-points): 23 s on 16 vCPUs (AMD EPYC)."]}}